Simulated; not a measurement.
{"formula": "C17H15N3", "space_group": "P-1", "property": "effective masses", "method": {"name": "r²SCAN+rVV10 without spin–orbit coupling or phonons, as the bare bands' conductivity masses, averaged over each edge's carriers at 300 K", "program": "The DFT code and BoltzTraP2 26.3.1"}, "notes": ["A carrier's mass is the harmonic mean over directions.", "The distance to the next band is the least at one k-point, among the states within 0.1 eV of the edge.", "A density-of-states mass gives the effective density of states at 300 K, and can lie under the conductivity mass where a band isn't parabolic.", "Coordinates of k are in the reciprocal axes of the conventional cell.", "The remaining notes are on the crystal's structure and ground state.", "In a crystal of molecules, the gap in r²SCAN+rVV10 was typically 35 to 45% narrower than by G₀W₀ in our tests."], "values": {"electron_mass_mₑ": 3.9, "electron_masses_by_direction_mₑ": {"at 10° from [110]": 2.7, "at 10° from the normal to the ab plane": 2.9, "at 5° from [1−10]": 14}, "electron_density_of_states_mass_mₑ": 4.9, "effective_density_of_conduction_states_at_300_K_per_cm3": 2.7e+20, "conduction_bottom_at": "near k = (0.13, −0.2, 0.45)", "distance_to_the_next_conduction_band_eV": 0.09, "hole_mass_mₑ": 17, "hole_masses_by_direction_mₑ": {"at 12° from a": 12, "at 12° from c": 20, "at 13° from the normal to the ac plane": 25}, "hole_density_of_states_mass_mₑ": 8.7, "effective_density_of_valence_states_at_300_K_per_cm3": 6.5e+20, "valence_top_at": "zone-boundary point k = (0.5, 0, −0.5)", "distance_to_the_next_valence_band_eV": 0.05}, "structure": {"cell": {"a": 8.016, "b": 9.145, "c": 9.998, "alpha": 109.28, "beta": 103.14, "gamma": 106.73}, "sites": [["C", "2i", 0.006, 0.2693, 0.0136], ["C", "2i", 0.0601, 0.3947, 0.6929], ["C", "2i", 0.0823, 0.046, 0.7969], ["C", "2i", 0.0901, 1.003, 0.1839], ["C", "2i", 0.1144, 0.5496, 0.8124], ["C", "2i", 0.1205, 0.7282, 0.3575], ["C", "2i", 0.1299, 0.8936, 0.0746], ["C", "2i", 0.183, 0.3173, 0.9987], ["C", "2i", 0.1965, 0.358, 0.6189], ["C", "2i", 0.1972, 0.535, 0.1749], ["C", "2i", 0.2214, 0.2042, 0.8892], ["C", "2i", 0.2471, 0.6962, 0.2909], ["C", "2i", 0.2592, 0.4722, 0.5408], ["C", "2i", 0.3102, 0.6747, 0.8758], ["C", "2i", 0.3545, 0.7559, 0.7687], ["C", "2i", 0.409, 0.648, 0.6479], ["C", "2i", 0.4238, 0.8211, 0.3276], ["H", "2i", 0.1088, 0.9588, 0.709], ["H", "2i", 0.1312, 0.2263, 0.5357], ["H", "2i", 0.1375, 0.4826, 0.4746], ["H", "2i", 0.1617, 0.8516, 0.4476], ["H", "2i", 0.1946, 0.1296, 0.2548], ["H", "2i", 0.2611, 0.9378, 0.0593], ["H", "2i", 0.2355, 0.7792, 0.7158], ["H", "2i", 0.32, 0.3685, 0.7022], ["H", "2i", 0.3156, 0.41, 0.4595], ["H", "2i", 0.3414, 0.7681, 0.9886], ["H", "2i", 0.3546, 0.2425, 0.8748], ["H", "2i", 0.4005, 0.6071, 0.8904], ["H", "2i", 0.4501, 0.716, 0.581], ["H", "2i", 0.4692, 0.8797, 0.8351], ["H", "2i", 0.4675, 0.3668, 0.2938], ["N", "2i", 0.0151, 0.4136, 0.1283], ["N", "2i", 0.2981, 0.4805, 0.0993], ["N", "2i", 0.4327, 0.0784, 0.6476]], "relaxed_in": "r²SCAN+rVV10", "starting_structure": "a measured one from the Crystallography Open Database"}, "ground_state": {"method": "r²SCAN+rVV10", "program": "dft", "energy_above_hull_meV_per_atom": 178, "magnetic_order": "none"}, "notes_on_the_results": {"on_the_method": {"known_error": "We have no test on crystals of molecules or on bands as narrow as its electrons' and holes', whose masses depend strongly on the functional, and whose real carriers often hop as small polarons."}}, "run_times": {"this_property": ["r²SCAN+rVV10 single point with band energies, 6 runs (70 atoms, 18 k-points): from 6 s (bands at 1 k-point) to 2.1 min (bands at 302 k-points) on 16 vCPUs, summing to 5.2 min.", "BoltzTraP2, band interpolation and Boltzmann transport (70 atoms, 4 bands, 320 irreducible k-points): 3 s on 4 vCPUs (Intel Xeon).", "Together these used 83 vCPU-minutes."]}}